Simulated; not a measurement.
{"formula": "ZrMoO4", "space_group": "I4_1/amd", "property": "infrared spectrum", "method": {"name": "r²SCAN+U (U = 2.7 eV on Mo), from the harmonic vibrations at Γ and the Born charges, with those charges from Berry phases, and with the electronic permittivity in HSE06", "program": "dft", "known_error": "In our tests of r²SCAN on 200 measured infrared and Raman lines of 41 crystals, half of the frequencies were within 1.6% and nine in ten within 7%, soft ones worst, but no intensity was compared with a measurement; none of those tests was on a magnet."}, "notes": ["In our tests HSE06's electronic permittivity was 5% below the measured one in MnO, and 7 to 25% below PBEsol+U's in four oxides.", "Only a few kinds of bond are examined in naming a mode's motion, so it may also stretch others.", "The lines are at their harmonic, transverse frequencies, and a negative one is imaginary. Stability away from Γ wasn't calculated. Intensities are areas, averaged over directions and for a mole of the formula as it's written. A relative one has the largest as 100, and is null where symmetry forbids the line. Brackets give the direction of the field that is absorbed. Only the main shares of the kinetic energy are given.", "The remaining notes are on the crystal's structure and ground state.", "The gap in r²SCAN+U may be too narrow, but a U on Mo or W can also open a gap in a crystal that is really a metal.", "r²SCAN+U can choose the wrong magnetic order, or give one to a crystal that really has none."], "caution": "The crystal's structure or ground state is in some doubt; see the notes after the results.", "values": {"infrared_active_lines": 7, "strongest_line_cm-1": null, "as_calculated_for_the_unstable_structure": {"strongest_line_cm-1": 338, "its_intensity_km_per_mol": 3900, "total_intensity_km_per_mol": 7215, "highest_polar_longitudinal_frequency_cm-1": 664, "lines": [{"frequency_cm-1": -64, "symmetry": "A2g", "relative_intensity": null, "raman_active": false, "kinetic_energy": "O 100%", "motion": "stretches Mo–O"}, {"frequency_cm-1": 161, "symmetry": "A2u (∥ c)", "relative_intensity": 2, "raman_active": false, "kinetic_energy": "Zr 58%, Mo 41%"}, {"frequency_cm-1": 161, "symmetry": "Eg", "relative_intensity": null, "raman_active": true, "kinetic_energy": "Zr 65%, Mo 35%"}, {"frequency_cm-1": 166, "symmetry": "B1g", "relative_intensity": null, "raman_active": true, "kinetic_energy": "Zr 57%, Mo 43%"}, {"frequency_cm-1": 174, "symmetry": "B1u", "relative_intensity": null, "raman_active": false, "kinetic_energy": "O 100%", "motion": "stretches Zr–O and Mo–O"}, {"frequency_cm-1": 187, "symmetry": "A2g", "relative_intensity": null, "raman_active": false, "kinetic_energy": "O 100%", "motion": "stretches Zr–O"}, {"frequency_cm-1": 257, "symmetry": "Eu (⊥ c)", "relative_intensity": 23, "raman_active": false, "kinetic_energy": "Zr 63%, Mo 26%"}, {"frequency_cm-1": 276, "symmetry": "Eg", "relative_intensity": null, "raman_active": true, "kinetic_energy": "Mo 65%, Zr 35%"}, {"frequency_cm-1": 318, "symmetry": "B2g", "relative_intensity": null, "raman_active": true, "kinetic_energy": "O 100%"}, {"frequency_cm-1": 328, "symmetry": "A2u (∥ c)", "relative_intensity": 60, "raman_active": false, "kinetic_energy": "O 73%, Mo 21%", "motion": "stretches Mo–O"}, {"frequency_cm-1": 338, "symmetry": "Eu (⊥ c)", "relative_intensity": 100, "raman_active": false, "kinetic_energy": "O 64%, Mo 36%", "motion": "stretches Mo–O"}, {"frequency_cm-1": 343, "symmetry": "A1u", "relative_intensity": null, "raman_active": false, "kinetic_energy": "O 100%", "motion": "stretches Zr–O and Mo–O"}, {"frequency_cm-1": 352, "symmetry": "Eu (⊥ c)", "relative_intensity": 0, "raman_active": false, "kinetic_energy": "O 100%", "motion": "stretches Zr–O and Mo–O"}, {"frequency_cm-1": 356, "symmetry": "B1g", "relative_intensity": null, "raman_active": true, "kinetic_energy": "Mo 57%, Zr 43%"}, {"frequency_cm-1": 463, "symmetry": "Eg", "relative_intensity": null, "raman_active": true, "kinetic_energy": "O 100%", "motion": "stretches Mo–O"}, {"frequency_cm-1": 473, "symmetry": "Eu (⊥ c)", "relative_intensity": 0, "raman_active": false, "kinetic_energy": "O 100%", "motion": "stretches Mo–O and Zr–O"}, {"frequency_cm-1": 565, "symmetry": "Eg", "relative_intensity": null, "raman_active": true, "kinetic_energy": "O 100%", "motion": "stretches Zr–O"}, {"frequency_cm-1": 576, "symmetry": "B2g", "relative_intensity": null, "raman_active": true, "kinetic_energy": "O 100%", "motion": "stretches Mo–O and Zr–O"}, {"frequency_cm-1": 587, "symmetry": "Eg", "relative_intensity": null, "raman_active": true, "kinetic_energy": "O 100%", "motion": "stretches Mo–O and Zr–O"}, {"frequency_cm-1": 591, "symmetry": "A2u (∥ c)", "relative_intensity": 0, "raman_active": false, "kinetic_energy": "O 100%", "motion": "stretches Zr–O and Mo–O"}, {"frequency_cm-1": 604, "symmetry": "B1g", "relative_intensity": null, "raman_active": true, "kinetic_energy": "O 100%", "motion": "stretches Zr–O and Mo–O"}, {"frequency_cm-1": 658, "symmetry": "B2u", "relative_intensity": null, "raman_active": false, "kinetic_energy": "O 100%", "motion": "stretches Mo–O"}, {"frequency_cm-1": 677, "symmetry": "A1g", "relative_intensity": null, "raman_active": true, "kinetic_energy": "O 100%", "motion": "stretches Zr–O and Mo–O"}, {"frequency_cm-1": 687, "symmetry": "B2u", "relative_intensity": null, "raman_active": false, "kinetic_energy": "O 100%", "motion": "stretches Zr–O"}]}}, "structure": {"origin_choice": 2, "cell": {"a": 5.018, "c": 10.034}, "sites": [["Zr", "4a", 0, 0.75, 0.125], ["Mo", "4b", 0, 0.25, 0.375], ["O", "16f", 0.2562, 0, 0]], "relaxed_in": "r²SCAN+U (U = 2.7 eV on Mo)", "starting_structure": "a calculated one from the Alexandria database"}, "ground_state": {"method": "r²SCAN+U", "program": "dft", "energy_above_hull_meV_per_atom": 46, "magnetic_order": "ferromagnetic"}, "notes_on_the_results": {"notes": ["By symmetry, the optical modes are A1g + 3B1g + 2B2g + 5Eg, seen in Raman spectra alone; 3A2u + 4Eu, seen in infrared spectra alone; and A1u + 2A2g + B1u + 2B2u, seen in neither.", "No line or strength counts as a value, since the structure is unstable.", "The Born charges, as means over directions and each element's atoms, are 5.74 for Zr, 5.09 for Mo and −2.71 for O.", "An imaginary frequency means that in r²SCAN+U the crystal would distort along that vibration. Moving the atoms along the vibration at 64i cm⁻¹ would lower the space group to I4_1/a.", "The remaining notes are on the crystal's structure and ground state.", "The gap depends on the magnetic order: on the k-points of the final runs in r²SCAN+U, an order with opposed spins at +1.4 meV per Mo has a gap about 0.4 eV wider than the given order's.", "A U works against bonds between atoms of Mo or W, and favours moments in their place. In this crystal, atoms of Mo or W have moments, and their polyhedra share edges or faces. Not all such neighbours really bond. But if these do, their moments, their couplings and the gap may be false, and a form with shorter bonds may be more stable. An oxide may also seem much more stable than it is: of 36 with such moments, the U lowered the energy above the hull in 28, and by over 100 meV per atom in 11."]}, "run_times": {"this_property": ["r²SCAN+U finite-difference Γ-point phonons with their ground state (12 atoms, 75 k-points, spin-polarised): 30 s on 16 vCPUs (AMD EPYC).", "r²SCAN+U single point with Berry-phase polarisation, 5 runs (12 atoms, 5×5×5 k-mesh, spin-polarised): 10 to 24 s each on 4 vCPUs, summing to 95 s.", "r²SCAN+U single point with Berry-phase polarisation, 3 runs (12 atoms, 5×5×5 k-mesh, spin-polarised): 12 to 17 s each on 16 vCPUs (AMD EPYC), summing to 42 s.", "HSE06 single point (12 atoms, 16 k-points, spin-polarised): 19 s on 16 vCPUs (AMD EPYC).", "HSE06 DFPT permittivity and Born charges with their ground state (12 atoms, 16 k-points, further k-points of its own for the field's response, spin-polarised): 1.9 min on 16 vCPUs (AMD EPYC).", "Together these used 61 vCPU-minutes."]}}